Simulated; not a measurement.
{"fragment": "Ni(PF3)4", "formula": "NiP4F12", "face": "NiAl(100)", "about": "Part of a network of reactions for the thermal atomic layer deposition of NiAl on itself. The slab was cut from the crystal at rev-vdW-DF2's lattice (a = 2.881 Å), and is 8.6 Å thick, with its lowest 57% of atoms held and Al outermost. In rev-vdW-DF2 its surface energy is 26% above that of the lowest face that was tried, (110), at chemical potentials midway between those of the film's equilibria with its two neighbouring solids. In rev-vdW-DF2's tests of this slab with Cl, CO and an adatom, a finer k-mesh than the energies' moved an energy of adsorption by up to 0.02 eV (1.4%), a wider cell (where the site was the same) by 0.007 eV (0.4%), and more held layers by 0.03 eV (1.9%), where the percentages are of those energies' mean size.", "method": "Plane-wave PAW DFT. rev-vdW-DF2 made the structures and vibrations, from starts that learned potentials proposed, and r²SCAN+rVV10, optB88-vdW and RPBE are single points on those structures. optB88-vdW is close kin to rev-vdW-DF2, so their agreement shows little, and RPBE has no dispersion, so it binds large fragments too weakly. A star marks what is adsorbed. Each fragment is alone in its cell on a clean face, where a film that grows is crowded and rough. Energies are electronic, with no zero-point energy unless they say so. The slab is Al72Ni54, with its lowest 72 atoms held, in a cell of 1.49 nm² by 30 Å, with a dipole correction. Its k-mesh is 2×2 shifted for structures and 3×3 shifted for energies, which are extrapolated from a Gaussian smearing of 0.2 eV. Each energy had a search for lower electronic states. rev-vdW-DF2's also tested for a magnet, and the other methods have spin only where it found one. Free molecules and solids were relaxed in rev-vdW-DF2 too, in cells and meshes of their own, and each method has one cutoff for them and the slab. Atoms count as bonded within 1.22 times the sum of their covalent radii plus 0.1 Å, and hollows of different stacking aren't told apart. Wavenumbers are with the slab held still, so by the reduced mass the stretch of a bond to one of its atoms is too low, by up to about half where that atom is much the lighter.", "search": "The learned potential PET-MAD relaxed 112 starts, which were made by bringing the free molecule down onto the face, so a form that lies behind a barrier isn't among them. It then tried 96 changes to the lowest. Another learned potential relaxed 144 more starts. DFT relaxed 4 of the proposed structures. Its metal stayed off the slab. ", "known_errors": ["Against 9 binding energies of H, O and small molecules on Ru, Rh and Ir, derived from measurements, the mean absolute error was 0.33 eV (29% of the mean size) in rev-vdW-DF2, 0.49 (43%) in r²SCAN+rVV10, 0.33 (29%) in optB88-vdW and 0.29 (25%) in RPBE. In rev-vdW-DF2, all of them were too strong. RPBE's error is mostly that of NH₃ and two alkanes, which it binds too weakly or not at all. In rev-vdW-DF2, 7 differences between them of over 0.2 eV (0.61 on average) were 25% off, and 100% had the right sign. So rev-vdW-DF2 missed our pass mark (0.2 eV and 25%, with differences under 50% off and 85% right in sign). Trends between faces are barely tested. No measured case had a halogen, a precursor or a large ligand, or was on Mo or a compound.", "In all 26 whole reactions that were checked against tabulated enthalpies (of metal halides, carbonyls and RuO₄), all four methods put the way from the gaseous precursor to the film too far uphill, by a mean 1.6 to 1.9 eV a molecule (47% to 57% of the mean size). Their spread doesn't show this error, and how it's shared among the steps is unknown.", "A random 75 early fragments were searched again, about three times as hard and from another seed. In rev-vdW-DF2 that found a state over 0.1 eV lower (3% of a mean formation energy) in 6 of them, by at most 0.8 eV. The larger ones among them had had about 50 to 65 starts on PET-MAD, where later ones have 112."], "adsorption_energy_eV": {"reaction": "Ni(PF3)4(g) → Ni(PF3)4*", "rev-vdW-DF2": -0.43, "r²SCAN+rVV10": -0.49, "optB88-vdW": -0.6, "RPBE": 0.18, "range": "0.78 eV, 184% of their mean size (0.17 eV without RPBE)", "signs": "differ, but only by RPBE's"}, "formation_energy_eV": {"reaction": "Ni(solid) + 12 HF(g) + 4 PH3(g) → Ni(PF3)4* + 12 H2(g)", "rev-vdW-DF2": -7.95, "r²SCAN+rVV10": -8.71, "optB88-vdW": -8.65, "RPBE": -5.33, "range": "3.38 eV, 44% of their mean size (0.76 eV without RPBE)", "signs": "agree"}, "desorption": {"about": "Whole, by detailed balance with an ideal gas, assuming that every collision sticks with no barrier, on 15 sites a nm². It may react sooner. The adsorbate's atoms vibrate harmonically on a rigid slab, with imaginary modes and those under 50 cm⁻¹ raised to that, which understates the entropy of what is loosely bound.", "°C": [200, 300, 400], "rev-vdW-DF2_zero_point_change_on_adsorbing_eV": 0.01, "free_energy_of_adsorption_at_10_Pa_eV": {"rev-vdW-DF2": [0.88, 1.14, 1.39], "r²SCAN+rVV10": [0.83, 1.09, 1.34], "optB88-vdW": [0.71, 0.97, 1.23]}, "log10_rate_constant_per_s": {"rev-vdW-DF2": [13.0, 13.6, 14.0], "r²SCAN+rVV10": [12.4, 13.1, 13.6], "optB88-vdW": [11.2, 12.1, 12.7], "range": [1.8, 1.5, 1.3]}, "unbound_at_this_structure_or_too_weakly_bound_for_a_rate_in": ["RPBE"]}, "in_rev-vdW-DF2": {"bonded": "no bond to the slab", "bonds_to_the_slab_Å": "none, and the nearest contact is 3.49 Å", "own_bonds_Å": {"Ni1–P3": 2.1, "F2–P3": 1.58, "P3–F4": 1.58, "P3–F5": 1.58, "Ni1–P7": 2.1, "F6–P7": 1.58, "P7–F8": 1.58, "P7–F9": 1.58, "Ni1–P11": 2.1, "F10–P11": 1.58, "P11–F12": 1.58, "P11–F13": 1.58, "Ni1–P15": 2.1, "F14–P15": 1.58, "P15–F16": 1.58, "P15–F17": 1.58}, "bader_charge_e": -0.16, "bader_charges_e": {"Ni1": -0.01, "F2": -0.79, "P3": 2.36, "F4": -0.81, "F5": -0.81, "F6": -0.81, "P7": 2.36, "F8": -0.81, "F9": -0.79, "F10": -0.79, "P11": 2.39, "F12": -0.79, "F13": -0.79, "F14": -0.81, "P15": 2.36, "F16": -0.81, "F17": -0.79}, "work_function_eV": {"clean": 4.24, "with_it": 4.19}, "largest_move_of_a_slab_atom_Å": 0.04, "wavenumbers_cm-1": "4 6 13 20 21 22 23 31 32 33 49 49 59 60 61 153 153 154 188 201 203 203 203 204 312 315 315 334 334 340 352 352 356 361 361 479 479 485 496 788 790 804 809 814 815 827 828 840 841 844 890", "structure_Å": "Ni1 0.00 0.00 4.97; F2 -2.89 -1.20 5.44; P3 -1.85 -0.76 4.34; F4 -2.82 0.14 3.48; F5 -1.91 -2.07 3.46; F6 -0.83 2.69 3.46; P7 0.27 1.98 4.34; F8 1.54 2.36 3.47; F9 0.42 3.10 5.44; F10 -0.16 -1.37 7.85; P11 -0.01 0.00 7.08; F12 1.26 0.55 7.85; F13 -1.11 0.82 7.84; F14 2.77 -0.60 3.51; P15 1.58 -1.22 4.34; F16 1.30 -2.48 3.43; F17 2.45 -1.94 5.45"}, "doubts": ["Some of these results are doubtful; see the notes after them."], "notes_on_the_results": {"doubts": ["In DFT 2 of its 4 starts didn't stay whole, and the lowest of those became Ni(PF)(PF3)3* + 2 F*, so this minimum may be a high and short-lived one, whose energy is no guide to how strongly the face binds it."]}, "run_times": ["a search for a fragment's poses with the learned potential PET-MAD (143 atoms): 1,499 s on 16 vCPUs (Intel Xeon).", "relaxations with a learned potential, and not DFT (143 atoms): 20 s on one shared H100.", "rev-vdW-DF2 relaxation of a slab, 5 runs (126 to 143 atoms): 69 to 1,742 s each on 16 vCPUs (AMD EPYC, Intel Xeon).", "rev-vdW-DF2 single point on a slab, with a search for lower electronic states, 3 runs (126 to 143 atoms): 56 to 1,137 s each on 16 vCPUs (AMD EPYC, Intel Xeon).", "r²SCAN+rVV10 single point on a slab, with a search for lower electronic states, 2 runs (126 to 143 atoms): 351 to 663 s each on 16 vCPUs (AMD EPYC, Intel Xeon).", "optB88-vdW single point on a slab, with a search for lower electronic states, 2 runs (126 to 143 atoms): 132 to 435 s each on 16 vCPUs (AMD EPYC, Intel Xeon).", "RPBE single point on a slab, with a search for lower electronic states, 2 runs (126 to 143 atoms): 76 to 104 s each on 16 vCPUs (AMD EPYC).", "rev-vdW-DF2 force constants of an adsorbate by finite differences in the DFT code, 3 runs (143 atoms): 868 to 1,328 s each on 16 vCPUs (AMD EPYC)."]}